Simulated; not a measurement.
{"formula": "BaCaTe2", "space_group": "I4_1/amd", "property": "band gap", "method": {"name": "HSE06, without phonons or spin–orbit coupling, but for the values that name the coupling", "program": "dft", "known_error": "In our tests on 150 semiconductors to which it gave 1 to 4 eV, HSE06 missed the measured gap by 0.3 eV on average, and was up to about 1 eV too narrow in ionic ones."}, "notes": ["The change that spin–orbit coupling makes to the gap is from HSE06 made self-consistent with it.", "In our tests on 16 gaps under 4 eV, HSE06 with the coupling was 0.2 eV narrower than measured on average, and it can be 1 eV narrower in an ionic crystal."], "caution": "The crystal's structure or ground state is in some doubt; see the notes after the results.", "structure": {"origin_choice": 2, "cell": {"a": 6.753, "c": 13.287}, "sites": [["Ba", "4a", 0, 0.75, 0.125], ["Ca", "4b", 0, 0.25, 0.375], ["Te", "8e", 0, 0.25, 0.1376]], "relaxed_in": "r²SCAN+rVV10", "starting_structure": "a calculated one from the Alexandria database"}, "values": {"band_gap_eV": 2.31, "gap_type": "direct", "valence_top_at": "Γ", "conduction_bottom_at": "Γ", "least_direct_gap_eV": 2.31, "band_gap_with_spin_orbit_eV": 2.01, "least_direct_gap_with_spin_orbit_eV": 2.01}, "ground_state": {"method": "r²SCAN+rVV10", "program": "dft", "energy_above_hull_meV_per_atom": 57, "band_gap_eV": 1.92, "band_gap_with_spin_orbit_eV": 1.65, "magnetic_order": "none"}, "notes_on_the_results": {"notes": ["The remaining notes are on the crystal's structure and ground state.", "Another structure of this formula, one from Alexandria in space group R-3m, lies 31 meV per atom below the crystal."]}, "run_times": {"this_property": ["HSE06 single point, 2 runs (8 atoms): 6 s (16 k-points) and 7 s (32 k-points) on 16 vCPUs (AMD EPYC).", "HSE06+SOC single point (8 atoms, 16 k-points): 21 s on 16 vCPUs (AMD EPYC).", "Together these used 9.1 vCPU-minutes."]}}